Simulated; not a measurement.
{"material": "amorphous SiO₂/largely crystalline HfO₂ with an oxide layer of La", "family": "dipole layers between amorphous silica and largely crystalline hafnia", "design": {"dopant": "La", "codopant": null, "share": 50}, "added_cations_1e14_per_cm2": {"La": 7.26}, "method": "Learned potentials made this structure. NEP89 quenched the two films, and PET-MAD relaxed them, and then, with every mass set to 25 u, melted the middle of the stack at 5000 K, held it at 3200 K for 4.5 ps, cooled it to 1400 K in 9 ps and then to 100 K, and relaxed it. r²SCAN at 500 eV (PAW, Γ point, dipole correction) then relaxed it for up to 12 steps, towards 0.12 eV/Å. Atoms tagged 0 stayed where the potentials put them, and those tagged 2 moved as one body. The undoped stacks' and crystalline oxides' values were calculated beforehand in the DFT code, with the same PAW files. A threshold shift is the vacuum step of a blank, which is the same stack with a layer of HfO₂, less this stack's.", "check_against_measurements": "This method missed its check: for six elements, differences between mean shifts were 0.32 V off, where 0.25 was allowed and predicting no change gives 0.44. That supports a large change's direction, and not its size. The other quantities are unchecked.", "limits": "There is no silicon channel, gate metal or fixed charge, and the layer was put at the interface by hand. The potentials have no explicit long-range electrostatics. PET-MAD's energies favour large dipoles more than r²SCAN's do, so it probably exaggerates differences between layers. The slab's free faces can set its gap. The melt's height is fixed by an assumed volume for each oxide, which the added thickness mostly repeats.", "note": "This is one small glass. Its step scatters from glass to glass by 0.6 to 1.2 V, depending on the layer, so only the mean of many is a prediction. A state's shares are as the DFT code divides it among the atoms, and another division would give other shares.", "zero_of_the_shifts": "The blank only adds HfO₂ to HfO₂, which should shift nothing, yet its vacuum step lies 0.26 ± 0.05 V from that of the stack with no layer, for an unknown cause. So the zero of these shifts is unsure by about that much, and those from the blank were mostly more negative than the measured ones.", "threshold_shift_of_all_cells_V": {"mean": -0.573, "standard_error": 0.06, "cells": 127, "mean_from_the_stack_with_no_layer": -0.309}, "r2SCAN": {"vacuum_step_hafnia_less_silica_eV": -0.563, "slab_gap_eV": 4.367, "highest_filled_state_shares": {"O": 0.94, "Si": 0.0, "Hf": 0.02, "La": 0.03}, "lowest_empty_state_shares": {"O": 0.56, "Si": 0.16, "Hf": 0.03, "La": 0.25}, "threshold_shift_V": -0.996, "largest_force_left_eV_per_angstrom": 0.073, "dopants": {"La": {"effective_coordination_number": 5.26, "oxygen_bond_angstrom": 2.423, "share_of_its_oxygens_on_Si": 0.45, "share_of_its_oxygens_on_Hf": 0.55}}, "Si_O_Si_bridges": 43, "oxygens_on_one_Si": 10, "O_O_bonds": 0}, "structure_from_the_learned_potentials": {"cell_angstrom": [10.5, 10.5, 30.0], "elements": "O O Si O O O O Si Si O O Si O O O Si O O Si Si Si O O Si O O O Si O O Si Si O O O O O Si Si O O O Si Si O O Si O O Si O O O O O O O O O Si O Si Si O O O O Si Si O O Si O Hf O Hf O Hf Hf O O Hf Hf O O O O Hf O O O O O O O Hf O Hf O Hf O Hf O O Hf O O Hf O O O Hf O Hf O O O O O Hf O O O Hf O O O O Hf Hf O Hf Hf Hf O O O Hf O O O O O Hf O O O O La La La O La O O La La O O O O O La La", "tags": "01110100010100111001001000001100110001001010111011101010000110101111011111221112112122221122211211111212211122222222111112111212122112122221122211111111111111111111", "positions_angstrom": [[2.293, 9.936, 7.437], [7.866, 0.712, 10.345], [5.425, 7.749, 12.3], [2.764, 5.303, 11.123], [10.026, 10.475, 7.642], [6.62, 7.337, 13.334], [7.614, 9.796, 6.333], [3.198, 8.731, 6.842], [0.568, 2.601, 8.91], [2.908, 10.068, 11.586], [9.346, 1.275, 5.545], [4.375, 10.48, 11.985], [1.461, 1.271, 8.918], [9.196, 4.045, 5.676], [4.406, 1.406, 12.809], [7.001, 6.811, 9.807], [5.086, 5.703, 14.97], [6.15, 9.936, 8.489], [1.002, 10.329, 8.336], [7.9, 4.616, 11.994], [3.392, 6.002, 7.718], [3.493, 7.612, 7.995], [7.002, 4.793, 13.373], [0.441, 7.893, 6.042], [5.853, 1.203, 6.527], [0.282, 7.858, 7.684], [1.754, 5.787, 7.785], [6.083, 5.442, 6.984], [8.321, 7.817, 9.609], [3.026, 9.054, 16.837], [0.398, 6.431, 8.494], [9.341, 2.633, 6.466], [7.464, 5.611, 10.79], [3.632, 2.911, 10.733], [2.081, 8.043, 5.77], [0.166, 2.857, 7.368], [4.703, 9.292, 6.36], [2.973, 4.184, 9.965], [6.062, 10.117, 6.872], [10.09, 9.16, 5.461], [3.884, 4.004, 13.119], [6.029, 2.026, 8.988], [3.183, 5.479, 12.695], [9.2, 10.286, 6.237], [0.396, 9.458, 9.709], [1.48, 3.791, 9.482], [6.876, 6.436, 17.087], [9.614, 5.577, 7.898], [9.578, 1.631, 12.328], [3.425, 2.613, 12.338], [9.77, 2.453, 9.855], [6.267, 6.156, 8.427], [3.762, 1.21, 15.689], [4.55, 5.86, 6.517], [7.556, 6.504, 15.547], [10.116, 6.56, 5.53], [7.469, 5.895, 6.211], [5.995, 3.833, 6.988], [8.076, 2.392, 7.445], [6.392, 0.581, 9.647], [5.322, 0.202, 10.732], [9.087, 5.544, 6.322], [8.711, 1.97, 11.003], [3.85, 4.76, 8.688], [9.689, 8.637, 11.834], [1.96, 5.661, 13.724], [5.883, 7.618, 10.738], [9.808, 8.218, 10.3], [6.465, 2.39, 7.47], [7.633, 3.125, 11.387], [0.222, 6.844, 10.028], [6.503, 6.027, 14.332], [6.408, 4.485, 20.82], [8.25, 0.503, 20.33], [4.679, 0.478, 22.53], [8.171, 1.739, 24.109], [0.861, 9.37, 14.19], [1.0, 5.905, 20.41], [2.843, 3.343, 19.037], [6.417, 2.89, 24.538], [9.936, 2.343, 15.649], [6.334, 8.429, 19.255], [9.917, 4.325, 23.006], [9.945, 1.84, 20.795], [4.678, 5.727, 22.524], [9.924, 0.449, 24.483], [1.167, 0.483, 22.525], [4.673, 6.987, 24.106], [6.564, 1.791, 20.18], [6.575, 6.998, 20.633], [9.926, 8.14, 24.536], [8.174, 8.455, 22.722], [4.676, 8.454, 22.717], [6.396, 9.825, 20.889], [8.81, 1.599, 18.538], [4.672, 1.739, 24.109], [9.884, 4.531, 20.928], [4.801, 5.745, 20.467], [4.499, 2.033, 18.669], [8.547, 1.226, 16.554], [9.967, 9.83, 20.781], [1.168, 1.74, 24.107], [1.353, 10.019, 18.702], [1.168, 3.207, 22.716], [1.17, 6.99, 24.102], [2.963, 9.815, 20.764], [1.127, 2.012, 18.755], [9.969, 3.157, 19.336], [6.427, 0.449, 24.48], [4.671, 3.201, 22.714], [2.92, 5.698, 24.468], [9.924, 9.577, 23.009], [8.166, 5.733, 22.525], [2.919, 4.32, 23.003], [8.168, 3.206, 22.718], [1.162, 5.73, 22.522], [4.855, 9.902, 18.788], [2.895, 4.857, 20.819], [1.664, 7.312, 19.149], [8.161, 5.739, 20.322], [6.603, 2.166, 16.952], [2.921, 8.137, 24.534], [2.905, 1.906, 20.603], [4.712, 0.796, 20.334], [9.768, 6.958, 20.256], [6.422, 5.698, 24.482], [4.592, 4.471, 18.932], [6.421, 8.139, 24.539], [2.997, 8.779, 18.869], [6.426, 9.573, 23.011], [8.179, 0.482, 22.527], [1.185, 0.655, 20.409], [6.322, 3.253, 18.705], [6.42, 4.324, 23.008], [7.925, 9.614, 18.829], [9.918, 2.891, 24.536], [2.921, 0.448, 24.476], [8.172, 6.987, 24.11], [2.92, 2.889, 24.534], [4.383, 7.428, 19.509], [5.955, 7.802, 17.229], [1.173, 8.457, 22.712], [9.917, 5.699, 24.478], [2.924, 9.573, 23.009], [5.065, 9.253, 12.828], [6.343, 4.927, 17.256], [9.905, 10.226, 16.605], [1.889, 2.297, 12.736], [1.602, 0.966, 16.616], [5.279, 10.289, 16.377], [1.987, 7.675, 15.19], [10.487, 7.513, 16.115], [10.0, 8.444, 18.375], [8.228, 4.154, 18.985], [7.491, 10.376, 15.468], [0.191, 3.557, 13.747], [4.563, 3.506, 15.819], [1.02, 4.521, 18.982], [7.882, 6.81, 18.366], [9.422, 4.771, 12.464], [4.141, 6.804, 12.642], [2.685, 3.361, 16.992], [0.793, 10.448, 12.108], [9.119, 8.751, 14.75]]}, "structure_after_r2SCAN": {"cell_angstrom": [10.5, 10.5, 30.0], "elements": "O O Si O O O O Si Si O O Si O O O Si O O Si Si Si O O Si O O O Si O O Si Si O O O O O Si Si O O O Si Si O O Si O O Si O O O O O O O O O Si O Si Si O O O O Si Si O O Si O Hf O Hf O Hf Hf O O Hf Hf O O O O Hf O O O O O O O Hf O Hf O Hf O Hf O O Hf O O Hf O O O Hf O Hf O O O O O Hf O O O Hf O O O O Hf Hf O Hf Hf Hf O O O Hf O O O O O Hf O O O O La La La O La O O La La O O O O O La La", "tags": "01110100010100111001001000001100110001001010111011101010000110101111011111221112112122221122211211111212211122222222111112111212122112122221122211111111111111111111", "positions_angstrom": [[2.293, 9.936, 7.437], [8.043, 0.682, 10.132], [5.393, 7.684, 12.231], [2.811, 5.239, 11.058], [10.026, 10.475, 7.642], [6.626, 7.27, 13.2], [7.614, 9.796, 6.333], [3.198, 8.731, 6.842], [0.568, 2.601, 8.91], [3.08, 10.151, 11.2], [9.346, 1.275, 5.545], [4.481, 10.429, 11.861], [1.461, 1.271, 8.918], [9.196, 4.045, 5.676], [4.498, 1.346, 12.686], [7.019, 6.781, 9.789], [5.175, 5.626, 14.846], [6.15, 9.936, 8.489], [1.002, 10.329, 8.336], [7.92, 4.512, 11.868], [3.392, 6.002, 7.718], [3.493, 7.612, 7.995], [6.943, 4.674, 13.174], [0.441, 7.893, 6.042], [5.853, 1.203, 6.527], [0.282, 7.858, 7.684], [1.754, 5.787, 7.785], [6.083, 5.442, 6.984], [8.331, 7.813, 9.634], [3.416, 8.776, 16.478], [0.398, 6.431, 8.494], [9.341, 2.633, 6.466], [7.491, 5.527, 10.679], [3.665, 2.822, 10.599], [2.081, 8.043, 5.77], [0.166, 2.857, 7.368], [4.703, 9.292, 6.36], [2.99, 4.123, 9.911], [6.062, 10.117, 6.872], [10.09, 9.16, 5.461], [4.055, 3.91, 12.946], [6.029, 2.026, 8.988], [3.273, 5.335, 12.604], [9.2, 10.286, 6.237], [0.408, 9.442, 9.689], [1.493, 3.787, 9.445], [7.22, 6.146, 16.764], [9.614, 5.577, 7.898], [9.678, 1.519, 12.218], [3.52, 2.531, 12.204], [9.783, 2.553, 9.835], [6.267, 6.156, 8.427], [4.085, 0.932, 15.373], [4.55, 5.86, 6.517], [7.806, 6.285, 15.198], [10.116, 6.56, 5.53], [7.469, 5.895, 6.211], [5.995, 3.833, 6.988], [8.076, 2.392, 7.445], [6.506, 0.58, 9.611], [5.701, 0.105, 10.867], [9.087, 5.544, 6.322], [8.785, 1.904, 10.937], [3.85, 4.76, 8.688], [9.766, 8.608, 11.837], [2.041, 5.409, 13.62], [5.854, 7.553, 10.679], [9.828, 8.208, 10.296], [6.465, 2.39, 7.47], [7.659, 3.002, 11.323], [0.238, 6.835, 10.028], [6.566, 5.923, 14.147], [6.748, 4.152, 20.379], [8.594, 0.202, 19.924], [5.034, 0.147, 22.105], [8.526, 1.409, 23.684], [1.262, 9.338, 13.979], [1.358, 5.589, 19.984], [3.182, 3.037, 18.654], [6.772, 2.56, 24.113], [10.218, 2.115, 15.387], [6.666, 8.133, 18.902], [10.272, 3.995, 22.582], [10.294, 1.53, 20.394], [5.033, 5.397, 22.1], [10.279, 0.119, 24.058], [1.522, 0.153, 22.101], [5.028, 6.657, 23.681], [6.91, 1.476, 19.802], [6.927, 6.656, 20.222], [10.281, 7.81, 24.111], [8.529, 8.125, 22.298], [5.03, 8.124, 22.293], [6.742, 9.512, 20.494], [9.121, 1.296, 18.172], [5.026, 1.409, 23.684], [10.25, 4.207, 20.509], [5.145, 5.427, 20.043], [4.853, 1.755, 18.298], [8.837, 0.938, 16.201], [10.317, 9.51, 20.349], [1.523, 1.41, 23.683], [1.706, 9.716, 18.289], [1.523, 2.877, 22.292], [1.525, 6.66, 23.678], [3.3, 9.501, 20.366], [1.477, 1.705, 18.362], [10.32, 2.843, 18.924], [6.782, 0.119, 24.056], [5.026, 2.871, 22.289], [3.275, 5.367, 24.043], [10.278, 9.247, 22.585], [8.521, 5.403, 22.101], [3.274, 3.99, 22.579], [8.523, 2.876, 22.294], [1.517, 5.4, 22.098], [5.195, 9.612, 18.412], [3.247, 4.52, 20.391], [2.016, 7.005, 18.735], [8.531, 5.423, 19.909], [6.926, 1.861, 16.582], [3.276, 7.807, 24.109], [3.244, 1.594, 20.21], [5.059, 0.501, 19.941], [10.132, 6.637, 19.873], [6.776, 5.368, 24.057], [4.925, 4.197, 18.468], [6.776, 7.809, 24.115], [3.345, 8.479, 18.502], [6.781, 9.243, 22.587], [8.534, 0.152, 22.103], [1.525, 0.346, 19.995], [6.672, 2.962, 18.343], [6.774, 3.994, 22.584], [8.244, 9.321, 18.424], [10.273, 2.561, 24.111], [3.276, 0.118, 24.052], [8.527, 6.657, 23.685], [3.275, 2.559, 24.109], [4.713, 7.149, 19.194], [6.276, 7.487, 16.926], [1.528, 8.127, 22.287], [10.272, 5.369, 24.053], [3.279, 9.243, 22.584], [4.951, 9.153, 12.79], [6.746, 4.614, 16.87], [10.184, 9.951, 16.257], [2.0, 2.236, 12.653], [1.913, 0.645, 16.194], [5.604, 10.014, 16.01], [2.338, 7.488, 14.902], [10.8, 7.256, 15.753], [10.336, 8.153, 18.02], [8.588, 3.845, 18.582], [7.802, 10.1, 15.068], [0.282, 3.546, 13.657], [4.88, 3.252, 15.535], [1.358, 4.223, 18.554], [8.275, 6.501, 17.984], [9.422, 4.718, 12.366], [4.113, 6.736, 12.606], [2.994, 3.08, 16.619], [0.993, 10.434, 12.007], [9.402, 8.506, 14.418]]}, "run_times": ["melt and quench of 2 cells with the learned potential PET-MAD, 64 runs (164 atoms): 2,375 to 5,383 s each on 4 vCPUs (AMD EPYC, Intel Xeon).", "r²SCAN relaxation, 128 runs (164 atoms): 133 to 978 s each on 16 vCPUs (AMD EPYC, Intel Xeon).", "HSE06 single point, 4 runs (164 atoms): 462 to 799 s each on 16 vCPUs (AMD EPYC, Intel Xeon)."]}